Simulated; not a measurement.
{"material": "amorphous HfO₂", "defect": "Ba in place of Hf", "method": "These results are calculated by density functional theory, in the hybrid HSE06 unless a key names another functional. The film is modelled by 6 periodic cells, with no surface, which were chosen from 12 for a low energy and a wide gap. First the learned potential PET-MAD-S 1.6 quenched them from the melt at about 70 K/ps, with springs to keep hot anions from pairing. r²SCAN then aged each by keeping whichever of over 100 local disturbances lowered it, and r²SCAN+rVV10 relaxed it to zero stress. Plain r²SCAN then relaxed its atoms once more. Each site is a random Hf atom of a cell. The film only relaxes about the defect, and isn't melted or annealed with it, so an impurity that was there during growth may be bonded otherwise. Our plane-wave PAW DFT code relaxed each charge at fixed volume and spin, first in r²SCAN (500 eV) from distorted starts and from the neighbouring charges' structures, and then in HSE06 (450 eV) from the best of those, at Γ. Spin–orbit coupling and zero-point motion are left out. Charged cells have Kumagai and Oba's correction, and vertical levels that of Gake et al., both in our own code, with the film's dielectric constants from perturbation theory in r²SCAN, at Γ in one to three of its cells.", "known_error": "In our tests, mostly on vacancies, H and main-group guests in oxides and nitrides, a site's thermodynamic level in HSE06 moved by 0.05 eV in VASP at the same structures (root mean square), by 0.2 in a cell four times as large, and by 0.2 with 60% more starts, which moved a mean of six sites by 0.1. Most hardly moved, and a few by 1 eV or more. Those starts moved HSE06's vertical levels by 0.4 eV, and formation energies in both HSE06 and r²SCAN by 0.2, apart from two sites in Si₃N₄. Where we compared them, HSE06's gaps of such cells lay from about 1.5 eV under measured ones (SiO₂ and AlN) to about 1 over (Nb₂O₅), so whether a level near an edge is in a real film's gap isn't settled.", "check_against_measurements": "In HSE06, eleven vertical levels in amorphous oxides were 0.9 eV from measured absorption, photoemission and detrapping energies (root mean square), which misses our bar of 0.6, though an absorption also has the attraction that these leave out. The error in a change was 1.2 eV, against 2.1 for predicting none. HSE06's thermodynamic levels in two silicate glasses failed against redox potentials in melts: under 80% of pairs were in order, and changes were worse than predicting none. A melt compensates each charge and these cells don't, and the errors follow the defect's charge, by about 1 eV for each unit.", "definitions": "A level is the Fermi level at which two relaxed charges are equal in energy, whatever barrier lies between them. A vertical level keeps the atoms of its first charge, and has no attraction between electron and hole. Each method's edges are its own highest filled and lowest empty levels of the same cell with nothing added. They can be tail states, and they and the film's own traps can lie on the miscoordinated atoms that a fast quench leaves. U is the level at which a charge gains an electron less that at which it loses one. It is given only at sites where every carrier is on or beside the defect, and the spin on the Ba changes in both steps with no bond between anions made or broken, so its mean needn't be the difference of the mean levels. A carrier counts as spread if under about half of it lies in a sphere of 15 atoms' volume. So small a cell can't hold a shallow, hydrogen-like state. A state with no unpaired electron is spin-restricted. Each method has its own state of each charge, which is the lowest that it found, except that one with a spread carrier has to be 0.7 eV lower to count, and one with a carrier trapped elsewhere 0.5 eV. Charges that weren't tried can be lower, as the film itself can trap further carriers. A bond is any contact within 0.45 Å of the covalent radii's sum that no third atom bridges at over 80°. Formation energies have the Fermi level at the method's own valence edge, and exchange atoms with bcc Ba and hcp Hf. They leave out what the glass itself gained, where undoing the defect shows a gain. If the Ba held all the change, its formal valence would be the charge plus 4. An atom's spin or share is that in its Voronoi cell.", "charges_tried": ["0", "−1", "−2"], "site": "5 of 6", "place_angstrom": [7.27, 9.58, 3.83], "bonds_of_the_Hf_that_was_there_in_r2scan": "O at 2.05, O at 2.06, O at 2.08, O at 2.09, O at 2.10, O at 2.12 Å", "the_host_cells_atoms_by_number_of_bonds_in_r2scan": {"Hf": {"5": 1, "6": 17, "7": 16, "8": 1, "9": 1}, "O": {"2": 2, "3": 48, "4": 22}}, "structure_before_relaxing_made_from_the_r2scan_host": {"lattice_angstrom": [[11.121, 0.202, -0.323], [0.203, 11.042, -0.149], [-0.323, -0.149, 10.817]], "positions_angstrom": {"Hf1": [4.98, 5.27, 3.17], "Hf2": [10.66, 5.91, 9.07], "Hf3": [10.78, 9.32, 4.62], "Hf4": [8.72, 0.39, 9.89], "Hf5": [2.32, 7.56, 9.04], "Hf6": [1.1, 0.61, 3.82], "Hf7": [5.89, 2.84, 9.09], "Hf8": [9.4, 3.11, 7.99], "Hf9": [2.0, 3.44, 8.98], "Hf10": [10.93, 4.09, 4.29], "Hf11": [3.6, 10.79, 1.56], "Hf12": [7.41, 6.51, 8.43], "Hf13": [3.95, 2.83, 0.96], "Hf14": [3.06, 3.45, 5.33], "Hf15": [5.07, 8.08, 0.46], "Hf16": [4.77, 7.04, 6.09], "Hf17": [9.9, 5.91, 1.85], "Hf18": [1.32, 6.04, 6.31], "Hf19": [1.15, 1.34, 0.29], "Hf20": [9.69, 2.65, 1.61], "Hf21": [2.74, 8.35, 3.7], "Hf22": [10.43, 8.99, 8.41], "Hf23": [6.66, 0.23, 1.15], "Hf24": [2.11, 5.66, 0.87], "Hf25": [8.87, 1.4, 5.24], "Hf26": [3.83, 10.67, 5.91], "Hf27": [0.79, 0.04, 7.75], "Hf28": [7.2, 9.42, 6.94], "Hf29": [5.41, 1.33, 4.02], "Hf30": [8.52, 8.48, 0.38], "Hf31": [6.93, 5.32, 0.62], "Hf32": [4.43, 10.72, 9.2], "Hf33": [6.43, 3.91, 5.71], "Hf34": [0.59, 8.79, 1.26], "Hf35": [8.18, 6.65, 5.09], "O36": [8.67, 4.35, 1.07], "O37": [10.14, 7.97, 1.64], "O38": [5.57, 1.1, 10.1], "O39": [9.6, 5.77, 3.84], "O40": [1.12, 7.64, 5.08], "O41": [0.56, 7.69, 10.29], "O42": [5.56, 6.47, 1.66], "O43": [5.19, 10.17, 0.38], "O44": [9.01, 8.42, 4.2], "O45": [1.25, 2.38, 4.8], "O46": [3.94, 3.25, 9.78], "O47": [5.96, 7.8, 7.59], "O48": [0.91, 9.47, 3.23], "O49": [6.46, 4.76, 9.46], "O50": [1.7, 5.43, 9.55], "O51": [2.92, 0.15, 7.9], "O52": [0.31, 6.98, 7.92], "O53": [10.58, -0.02, 9.11], "O54": [3.12, 10.57, 3.61], "O55": [3.07, 6.75, 7.3], "O56": [9.07, 7.45, 9.44], "O57": [3.5, 6.95, 0.02], "O58": [9.49, 2.67, 3.74], "O59": [3.82, 1.52, 5.39], "O60": [0.0, 3.83, 8.78], "O61": [4.81, 3.33, 3.99], "O62": [5.56, 10.47, 4.6], "O63": [1.73, 7.18, 2.15], "O64": [0.06, 5.55, 0.54], "O65": [4.97, 1.23, 2.02], "O66": [7.13, 9.21, 1.81], "O67": [4.55, 5.03, 5.66], "O68": [10.21, 1.58, 6.78], "O69": [8.44, 3.38, 6.28], "O70": [6.57, 8.01, 5.03], "O71": [6.51, 7.24, 10.26], "O72": [10.36, 2.31, -0.39], "O73": [5.53, 10.49, 7.42], "O74": [10.8, 5.14, 6.0], "O75": [7.87, 2.03, 8.84], "O76": [2.0, 3.34, 0.27], "O77": [7.16, 0.42, 3.14], "O78": [8.53, 7.67, 6.91], "O79": [7.39, 10.06, 10.35], "O80": [1.75, 4.89, 4.66], "O81": [3.7, 8.69, 5.56], "O82": [8.36, -1.0, 8.35], "O83": [6.99, 5.67, 6.59], "O84": [2.42, 1.56, 2.18], "O85": [3.38, 4.58, 2.01], "O86": [4.05, 6.82, 4.01], "O87": [1.18, 1.61, 9.02], "O88": [6.84, 5.29, 4.09], "O89": [5.77, 3.83, 1.31], "O90": [3.92, 8.78, 2.04], "O91": [2.39, 3.99, 7.09], "O92": [8.87, 5.04, 8.53], "O93": [8.27, 1.39, 0.86], "O94": [10.12, 9.84, -0.04], "O95": [8.08, 10.58, 5.48], "O96": [11.11, 1.24, 1.8], "O97": [1.44, 9.28, 8.47], "O98": [1.82, 10.35, 0.72], "O99": [5.49, 3.0, 7.24], "O100": [10.67, 9.74, 6.53], "O101": [1.69, 10.79, 5.66], "O102": [6.91, 2.06, 5.01], "O103": [10.45, 11.26, 4.11], "O104": [3.31, 0.96, -0.1], "O105": [8.13, 6.72, 1.45], "O106": [3.96, 8.71, 9.39], "O107": [11.02, 4.19, 2.27], "Ba108": [7.27, 9.58, 3.83]}}, "gap_in_hse06_ev": 5.72, "gap_in_r2scan_ev": 4.56, "levels": [{"charges": "0/−1", "above_valence_edge_in_hse06_ev": 2.16, "below_conduction_edge_in_hse06_ev": 3.56, "above_valence_edge_in_r2scan_ev": 1.15, "notes_on_hse06": ["Here a carrier lies mainly on the film's atoms beyond the defect's first neighbours at charge 0 and −1, in a trap that the film has anyway or that the defect made."]}, {"charges": "−1/−2", "above_valence_edge_in_hse06_ev": 1.82, "below_conduction_edge_in_hse06_ev": 3.9, "above_valence_edge_in_r2scan_ev": 1.11, "notes_on_hse06": ["Here a carrier lies mainly on the film's atoms beyond the defect's first neighbours at charge −1, in a trap that the film has anyway or that the defect made."]}, {"charges": "0/−2", "above_valence_edge_in_hse06_ev": 1.99, "below_conduction_edge_in_hse06_ev": 3.73, "above_valence_edge_in_r2scan_ev": 1.13, "notes_on_hse06": ["Here a carrier lies mainly on the film's atoms beyond the defect's first neighbours at charge 0, in a trap that the film has anyway or that the defect made."]}], "states_in_hse06": [{"charge": "0", "unpaired_electrons": 0, "carriers": "some trapped elsewhere in the film", "lowest_of_the_charges_tried_at_fermi_levels": "below 1.99 eV", "formation_energy_in_r2scan_ev": 5.64, "bonds_of_the_added_Ba": "O at 2.40, O at 2.65, O at 2.79, O at 2.81, O at 2.91, O at 2.93, O at 3.04, O at 3.15, O at 3.23 Å", "new_bonds_between_anions": ["O68–O69 at 1.46 Å"], "trapped_pairs": [{"what": "two holes, in a new bond", "mainly_on": [{"atom": "O68", "from_the_added_atom_angstrom": 5.8, "bonds": "O at 1.46, Hf at 2.32, Hf at 2.36, Hf at 2.49 Å"}, {"atom": "O69", "from_the_added_atom_angstrom": 6.4, "bonds": "O at 1.46, Hf at 2.13, Hf at 2.27, Hf at 2.46 Å"}]}], "other_minima": [{"uncorrected_energy_over_this_in_hse06_ev": 1.04, "unpaired_electrons": 2}, {"uncorrected_energy_over_this_in_hse06_ev": 1.69, "unpaired_electrons": 2}], "unpaired_electrons_tried_in_either_method": [0, 2], "starts": {"HSE06": 6, "r²SCAN": 29}, "largest_force_ev_per_angstrom": 0.042, "relaxed_positions_of_atoms_that_moved_over_0.15_angstrom": {"Hf7": [5.8, 2.58, 8.98], "Hf8": [9.27, 3.32, 8.0], "Hf10": [10.84, 3.98, 4.18], "Hf12": [7.4, 6.23, 8.42], "Hf14": [2.93, 3.5, 5.22], "Hf16": [4.56, 7.1, 6.18], "Hf20": [9.72, 2.68, 1.46], "Hf25": [8.71, 1.19, 4.83], "Hf26": [3.65, 10.79, 5.77], "Hf28": [7.03, 10.13, 6.93], "Hf29": [5.61, 1.45, 4.26], "Hf30": [8.52, 8.53, 0.23], "Hf33": [6.11, 4.18, 5.97], "Hf35": [8.7, 6.16, 5.38], "O38": [5.4, 1.38, 10.62], "O39": [9.42, 5.42, 3.61], "O42": [5.69, 6.52, 1.72], "O44": [9.25, 7.94, 4.55], "O45": [1.19, 2.37, 4.63], "O47": [5.8, 5.87, 7.24], "O49": [6.41, 4.43, 9.51], "O51": [3.01, -0.02, 7.86], "O55": [2.92, 6.78, 7.32], "O58": [9.43, 2.58, 3.48], "O59": [3.68, 1.61, 5.15], "O60": [-0.05, 3.93, 8.65], "O61": [5.1, 3.43, 4.15], "O62": [5.65, 10.8, 5.25], "O65": [4.96, 1.16, 2.27], "O66": [7.09, 9.21, 1.55], "O67": [4.2, 5.13, 5.41], "O68": [9.97, 1.46, 6.81], "O69": [9.87, 2.71, 6.05], "O70": [5.97, 8.51, 6.65], "O71": [6.47, 7.2, 10.05], "O73": [5.87, 11.38, 8.05], "O74": [10.51, 5.3, 5.83], "O77": [7.27, 0.63, 3.31], "O78": [8.34, 7.22, 7.0], "O79": [7.37, 10.21, 10.29], "O80": [1.53, 4.89, 4.64], "O81": [3.49, 8.81, 5.56], "O83": [7.99, 4.52, 6.81], "O85": [3.39, 4.58, 2.17], "O86": [4.35, 7.08, 4.05], "O88": [6.77, 5.71, 4.56], "O89": [5.74, 3.92, 1.53], "O91": [2.22, 4.02, 7.0], "O92": [8.89, 4.99, 9.12], "O95": [8.26, 10.47, 5.45], "O99": [5.11, 3.03, 7.21], "O101": [1.59, 11.0, 5.66], "O102": [7.06, 2.31, 5.39], "O103": [10.47, 11.15, 3.98], "O105": [8.16, 6.71, 1.16], "Ba108": [6.8, 8.67, 3.87]}}, {"charge": "−1", "unpaired_electrons": 1, "carriers": "some trapped elsewhere in the film", "formation_energy_in_r2scan_ev": 6.79, "correction_included_in_hse06_ev": 0.18, "bonds_of_the_added_Ba": "O at 2.40, O at 2.65, O at 2.72, O at 2.83, O at 2.88, O at 2.90, O at 2.94, O at 3.17, O at 3.18 Å", "atoms_with_most_spin": [{"atom": "O68", "spin": 0.66, "from_the_added_atom_angstrom": 5.8, "bonds": "Hf at 2.22, Hf at 2.30, Hf at 2.33 Å"}, {"atom": "O69", "spin": 0.31, "from_the_added_atom_angstrom": 6.5, "bonds": "Hf at 2.06, Hf at 2.12, Hf at 2.13 Å"}], "other_minima": [{"uncorrected_energy_over_this_in_hse06_ev": 0.77, "unpaired_electrons": 1, "carriers": "on or beside the defect"}, {"uncorrected_energy_over_this_in_hse06_ev": 1.23, "unpaired_electrons": 1, "carriers": "on or beside the defect"}, {"uncorrected_energy_over_this_in_hse06_ev": 2.8, "unpaired_electrons": 1}], "unpaired_electrons_tried_in_either_method": [1], "starts": {"HSE06": 4, "r²SCAN": 16}, "largest_force_ev_per_angstrom": 0.037, "relaxed_positions_of_atoms_that_moved_over_0.15_angstrom": {"Hf7": [5.84, 2.56, 8.96], "Hf8": [9.31, 3.31, 7.88], "Hf10": [10.71, 4.02, 4.26], "Hf12": [7.38, 6.19, 8.38], "Hf13": [4.05, 2.73, 0.88], "Hf14": [2.77, 3.49, 5.27], "Hf15": [5.23, 8.14, 0.47], "Hf25": [8.91, 1.29, 5.09], "Hf26": [3.69, 10.86, 5.71], "Hf28": [7.08, 10.11, 6.94], "Hf29": [5.76, 1.47, 4.21], "Hf30": [8.56, 8.52, 0.22], "Hf33": [6.16, 4.13, 5.93], "Hf35": [8.64, 6.3, 5.38], "O38": [5.38, 1.35, 10.58], "O39": [9.27, 5.4, 3.62], "O42": [5.73, 6.52, 1.73], "O44": [9.21, 8.02, 4.5], "O45": [1.1, 2.39, 4.63], "O47": [5.75, 5.82, 7.25], "O49": [6.43, 4.41, 9.47], "O51": [3.05, 0.04, 7.81], "O53": [10.74, -0.02, 9.21], "O58": [9.35, 2.54, 3.51], "O59": [3.78, 1.74, 5.03], "O60": [-0.04, 3.93, 8.65], "O61": [5.75, 3.5, 3.95], "O62": [5.69, 10.86, 5.27], "O64": [0.19, 5.57, 0.65], "O65": [4.95, 1.21, 2.23], "O66": [7.05, 9.14, 1.48], "O67": [4.24, 4.9, 5.27], "O68": [10.01, 1.29, 7.02], "O69": [9.86, 3.01, 5.92], "O70": [6.0, 8.5, 6.61], "O71": [6.46, 7.14, 10.03], "O73": [5.92, 11.33, 8.06], "O74": [10.48, 5.52, 5.82], "O78": [8.32, 7.3, 7.04], "O80": [1.45, 4.92, 4.67], "O81": [3.62, 8.86, 5.51], "O83": [7.99, 4.6, 6.78], "O85": [3.38, 4.55, 2.21], "O86": [4.18, 6.96, 4.03], "O88": [6.64, 6.0, 4.71], "O89": [5.67, 3.94, 1.36], "O90": [4.09, 8.84, 2.14], "O91": [2.17, 4.05, 7.03], "O92": [8.9, 4.99, 9.07], "O95": [8.34, 10.5, 5.48], "O97": [1.57, 9.28, 8.57], "O99": [5.17, 3.0, 7.2], "O100": [10.84, 9.69, 6.59], "O101": [1.62, 11.06, 5.66], "O102": [7.14, 2.2, 5.54], "O105": [8.19, 6.69, 1.12], "O106": [4.12, 8.7, 9.35], "Ba108": [6.77, 8.8, 3.85]}}, {"charge": "−2", "unpaired_electrons": 0, "lowest_of_the_charges_tried_at_fermi_levels": "above 1.99 eV", "formation_energy_in_r2scan_ev": 7.9, "correction_included_in_hse06_ev": 0.4, "bonds_of_the_added_Ba": "O at 2.42, O at 2.64, O at 2.71, O at 2.75, O at 2.86, O at 2.87, O at 2.98, O at 3.13, O at 3.21 Å", "other_minima": [{"uncorrected_energy_over_this_in_hse06_ev": 0.26, "unpaired_electrons": 0}], "unpaired_electrons_tried_in_either_method": [0], "starts": {"HSE06": 3, "r²SCAN": 12}, "largest_force_ev_per_angstrom": 0.014, "relaxed_positions_of_atoms_that_moved_over_0.15_angstrom": {"Hf7": [5.86, 2.54, 8.94], "Hf8": [9.37, 3.27, 7.8], "Hf10": [10.71, 4.05, 4.26], "Hf12": [7.41, 6.15, 8.37], "Hf13": [4.05, 2.73, 0.87], "Hf14": [2.78, 3.48, 5.26], "Hf15": [5.25, 8.14, 0.45], "Hf22": [10.54, 9.01, 8.53], "Hf25": [9.04, 1.34, 5.25], "Hf26": [3.69, 10.87, 5.71], "Hf28": [7.1, 10.1, 6.95], "Hf29": [5.81, 1.45, 4.21], "Hf30": [8.56, 8.5, 0.19], "Hf31": [6.91, 5.23, 0.49], "Hf33": [6.18, 4.12, 5.92], "Hf35": [8.64, 6.31, 5.38], "O38": [5.37, 1.34, 10.55], "O39": [9.29, 5.44, 3.6], "O42": [5.73, 6.51, 1.72], "O44": [9.19, 8.04, 4.5], "O45": [1.09, 2.39, 4.65], "O47": [5.74, 5.81, 7.25], "O49": [6.44, 4.39, 9.46], "O51": [3.04, 0.11, 7.8], "O53": [10.78, -0.06, 9.29], "O56": [9.24, 7.46, 9.4], "O58": [9.39, 2.48, 3.52], "O59": [3.8, 1.74, 5.0], "O60": [-0.01, 3.94, 8.6], "O61": [5.78, 3.49, 3.94], "O62": [5.69, 10.86, 5.28], "O64": [0.22, 5.56, 0.63], "O65": [4.93, 1.24, 2.21], "O66": [7.03, 9.09, 1.43], "O67": [4.25, 4.88, 5.25], "O68": [10.07, 1.31, 7.11], "O69": [9.74, 3.24, 5.82], "O70": [6.02, 8.49, 6.57], "O71": [6.46, 7.12, 10.01], "O73": [5.91, 11.31, 8.06], "O74": [10.51, 5.62, 5.79], "O78": [8.32, 7.3, 7.04], "O79": [7.42, 10.18, 10.25], "O80": [1.47, 4.91, 4.66], "O81": [3.63, 8.87, 5.51], "O82": [8.52, -1.02, 8.33], "O83": [7.96, 4.63, 6.81], "O85": [3.39, 4.56, 2.21], "O86": [4.19, 6.95, 4.03], "O88": [6.64, 6.0, 4.7], "O89": [5.67, 3.94, 1.35], "O90": [4.13, 8.85, 2.15], "O91": [2.21, 4.04, 7.03], "O92": [8.93, 4.97, 9.06], "O95": [8.33, 10.57, 5.52], "O96": [11.06, 1.11, 1.68], "O97": [1.58, 9.3, 8.54], "O99": [5.19, 2.98, 7.17], "O100": [10.83, 9.66, 6.6], "O101": [1.61, 11.05, 5.66], "O102": [7.18, 2.19, 5.52], "O105": [8.2, 6.67, 1.07], "O106": [4.13, 8.71, 9.32], "Ba108": [6.77, 8.84, 3.83]}}]}